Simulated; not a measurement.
{"formula": "Sr2SnSe3F2", "space_group": "Pnma", "property": "elastic stiffness", "method": {"name": "r²SCAN, from the stresses under strains of about 1% with the atoms relaxed, at 0 K", "program": "dft", "known_error": "In our tests of r²SCAN on semiconductors and insulators without moments, the bulk modulus was typically 6% from the measured one (167 crystals), and the shear modulus 4%, mostly too high (57)."}, "notes": ["The constants are the independent ones, in Voigt's notation, with x along a and y in the plane of a and b.", "The first three moduli are a polycrystal's, as Hill's means of Reuss's and Voigt's bounds, and they give the sound speeds and the Debye temperature. The hydrostatic bulk modulus is a single crystal's, in the limit of zero pressure. The minimum conductivity is Cahill's estimate of what vibrations alone would carry in the same solid fully disordered, at high temperature, and isn't the crystal's.", "An elastically stable crystal can still have unstable vibrations.", "The values leave out spin–orbit coupling.", "The remaining notes are on the crystal's structure and ground state.", "The gap in r²SCAN is typically 20 to 30% too narrow, by our tests.", "With spin–orbit coupling a gap in r²SCAN is usually too narrow, so it needn't be nearer the real one than the gap without."], "caution": "The crystal's structure or ground state is in some doubt; see the notes after the results.", "structure": {"cell": {"a": 6.154, "b": 19.469, "c": 6.141}, "sites": [["Sr", "8d", 0.2458, 0.0688, 0.0042], ["Sn", "4c", 0.3517, 0.25, 0.4205], ["Se", "4c", 0.263, 0.25, 0.009], ["Se", "8d", 0.2418, 0.1301, 0.5122], ["F", "8d", 0.0013, 0.0007, 0.7465]], "relaxed_in": "r²SCAN", "starting_structure": "a measured one from the Crystallography Open Database"}, "values": {"bulk_modulus_GPa": 46.5, "shear_modulus_GPa": 25.5, "young_modulus_GPa": 64.7, "poisson_ratio": 0.27, "elastically_stable": true, "elastic_constants_GPa": {"C11": 89.2, "C12": 35.6, "C13": 19.5, "C22": 79.3, "C23": 33.4, "C33": 75.3, "C44": 27.5, "C55": 20.4, "C66": 30.5}, "density_g_per_cm3": 5.14, "hydrostatic_bulk_modulus_GPa": 46.3, "bulk_modulus_bounds_GPa": [46.3, 46.8], "shear_modulus_bounds_GPa": [25.0, 26.0], "universal_anisotropy_index": 0.21, "bulk_over_shear_modulus": 1.82, "young_moduli_along_x_y_z_GPa": [72.9, 55.9, 61.0], "linear_compressibilities_along_x_y_z_per_TPa": [6.98, 5.71, 8.94], "longitudinal_sound_speed_km_per_s": 3.96, "transverse_sound_speed_km_per_s": 2.23, "mean_sound_speed_km_per_s": 2.48, "debye_temperature_K": 260, "minimum_lattice_thermal_conductivity_W_per_m_K": 0.58}, "ground_state": {"method": "r²SCAN", "program": "dft", "energy_above_hull_meV_per_atom": 0, "magnetic_order": "none"}, "notes_on_the_results": {"notes": ["The remaining notes are on the crystal's structure and ground state.", "The ground state's band edges weren't searched for again with spin–orbit coupling, so its gap with that may be too wide."]}, "run_times": {"this_property": ["r²SCAN relaxation in a fixed cell for the elastic constants, 7 runs (32 atoms, 32 k-points): from 27 s (3 steps) to 58 s (5 steps) on 16 vCPUs (AMD EPYC), summing to 5.2 min."]}}